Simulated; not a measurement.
{"subject": "2H-MoSe₂ with Cr on 4.17% of the Mo sites (6.7×10²⁰ cm⁻³)", "series": ["Dopants on 4.17% of the Mo sites of 2H-MoSe₂ (6.7×10²⁰ cm⁻³)", "Cr on Mo in 2H-MoSe₂"], "host": {"name": "2H-MoSe₂", "space_group": "P6_3/mmc", "conventional_vectors_ang": {"a": [3.305, 0.0, 0.0], "b": [-1.653, 2.863, 0.0], "c": [0.0, 0.0, 13.093]}, "about": "Its lattice was relaxed beforehand in our DFT code, with r²SCAN+rVV10. It's the bulk layered crystal, and not a monolayer. Where the cell has several layers, only one holds a dopant.", "conduction_edge_at": "0.54 of the way from Γ to K", "valence_edge_at": "Γ"}, "cell": {"about": "One neutral dopant in a periodic cell with the undoped lattice, so the dopants form an ordered array, all of them substitutional, with no pairs, clusters or compensating defects. It doesn't show whether so much can be dissolved, or how much of it would be active in a real sample. In particular, one neutral dopant can't form a negative DX centre by taking another's electron.", "formula": "Mo23Se48Cr", "nearest_dopants_apart_ang": 11.4, "vectors_ang": [[9.916, -5.725, 0.0], [0.0, -11.45, 0.0], [0.0, 0.0, -13.093]]}, "structure": {"method": "r²SCAN+rVV10 in VASP 6.6.1 (our patched build), on a k-mesh of 3×3×3, through Γ, with our own optimiser. PBEsol first relaxed 6 starts with no symmetry in a cell of 72 atoms: the dopant on its site, with its neighbours moved out or in, with a bond broken in either of two ways, and shaken. r²SCAN+rVV10 then relaxed the lowest few there, each with the symmetry that it nearly had, and the best once more with no symmetry and a bond stretched. A form with less symmetry is taken only if it's lower by about 0.03 eV. In r²SCAN+rVV10, a dopant whose valence differs from the replaced atom's began with a moment, and unless one is given lost it, or was lower without it. A hybrid's own relaxation, which wasn't run, might trap a carrier that this leaves free. Cr was also relaxed from a moment, since it can have one that the host's opposite moments cancel. The majority spin is then the dopant's.", "site": "Mo site, beside 6 Se", "point_group": "-6m2", "keeps_the_site's_symmetry": true, "dopant's_move_ang": 0.0, "bonds_ang": ["Se 2.464", "Se 2.464", "Se 2.464", "Se 2.464", "Se 2.464", "Se 2.464"], "moment_bohr_magnetons": "0.1 or less in the whole cell", "the_replaced_atom's_bonds_ang": ["Se 2.530", "Se 2.530", "Se 2.530", "Se 2.530", "Se 2.530", "Se 2.530"], "atoms_near_the_dopant_ang": ["Cr 0.000 0.000 0.000", "Se 1.612 -0.931 1.614", "Se 1.612 -0.931 -1.614", "Se -1.612 -0.931 1.614", "Se -1.612 -0.931 -1.614", "Se 0.000 1.861 1.614", "Se 0.000 1.861 -1.614", "Mo 1.656 -2.876 0.000", "Mo 1.663 2.872 0.000", "Mo 3.319 0.004 0.000", "Mo -3.319 0.004 0.000", "Mo -1.656 -2.876 0.000", "Mo -1.663 2.872 0.000", "Se 3.306 1.909 1.662", "Se 3.306 1.909 -1.662", "Se -3.306 1.909 1.662", "Se -3.306 1.909 -1.662", "Se 0.000 -3.817 1.662", "Se 0.000 -3.817 -1.662"]}, "lattice_strain": {"method": "r²SCAN+rVV10 in VASP 6.6.1 (our patched build): the doped cell's stress, less the undoped cell's and corrected for the plane waves' cutoff and the forces left on its atoms, over the host's stiffness. This is the strain that would free the cell, to first order, averaged over the dopant's orientations. It includes the free carriers' own effect. The bands below are at the undoped lattice, and the gap's further change is the undoped host's under this strain, in r²SCAN+rVV10.", "known_error": "Against measured lattices, for 17 dopants in Si, Ge, diamond, GaAs, GaSb and two oxides, the median error in the strain over the dopants' density was 0.25 Å³, or 9%, with every sign right, which passed our check. In those oxides, Nb's in SrTiO₃ was 1% too large, and Sn's in In₂O₃ 37% too small. It has no layered host.", "mean_linear_strain_percent": -0.051, "by_axis_percent": {"across c": -0.023, "along c": -0.108}, "linear_strain_over_the_dopants'_density_ang3": -0.76, "gap's_further_change_eV": -0.005}, "bands": {"method": "Each method is a self-consistent run in VASP 6.6.1 (our patched build) on the structure above, with a Gaussian smearing of 0.08 eV and no spin–orbit coupling. Our own script unfolds its orbitals by projecting them on the host's Bloch states. A doped cell's band edge is where most of the weight of the host's edge state has gone, so the dopant's own states may lie in the gap beyond it. Where the dopant splits degenerate states, an edge or valley is the mean of those that fold onto one k-point of the cell. Changes are from the same cell with no dopant, and an edge's own shift is against the mean potential at the cores of the host's atoms beyond the dopant's neighbours. A share on an atom is that of the weight within all the atoms' spheres. Carriers count as free where over half of their orbital (or 35%, if that gives a whole number of them) lies on the host's few states nearest the edge, or nearly all on its nearest dozen, and the edge itself holds some. Two filled orbitals that share one such state evenly count as one. The plane waves reach 430 eV, with the PAW files Cr_sv_GW, Mo_sv and Se_GW. The structure and its strain were calculated with Cr_pv. Levels are from the doped cell's valence edge, and their ranges are over the k-points that were run. The dopant's own are the states with over a quarter of their weight on it, within the energies that were looked at. For these levels, an edge that isn't well defined is taken as the undoped cell's, aligned by the potential at the cores, or, in a cell with no free carriers or partly filled band, as its lowest empty level, if that is higher.", "known_error": "For 11 isovalent dopants in tetrahedral hosts and In₂O₃, HSE06's change of gap, with the lattice free, always had the measured sign, and a median error of 0.02 eV, or 18% (15 to 34% in the meta-GGAs). It missed our check on the differences between one host's dopants. In our tests on F in ZnO and Al in Si, a cutoff of 620 eV with finer grids moved the meta-GGAs' change of gap, Fermi level and mass by at most 1%. For Al in 54 atoms of Si, a finer k-mesh moved HSE06's by 3%, 1% and under 1%. The array's shape matters. For 147 dopants in two shapes of cell, scaled to one concentration, r²SCAN's change of gap differed by a median of 0.012 eV (28% of it), and for one in ten by over 0.04 eV, or more than its own size. ", "r²SCAN, a meta-GGA": {"k_mesh": "3×3×3, through Γ", "spin": "It was started with a moment, and the array's moments are all parallel. An edge's level is the two spins' mean.", "outcome": "It gives no free carriers.", "moment_bohr_magnetons": {"cell": 0.0, "in_the_dopant's_sphere": 1.63, "in_its_neighbours'": -0.38}, "undoped_gap_eV": 0.998, "conduction_edge": {"note": "It isn't well defined, since the dopant spreads its weight over levels that lie well apart.", "split_in_the_majority_spin_between": [{"shift_eV": -0.216, "weight_percent": 24}, {"shift_eV": 0.055, "weight_percent": 61}, {"shift_eV": 0.294, "weight_percent": 11}]}, "valence_edge": {"shift_eV": -0.033, "weight_kept_percent": 86, "on_the_dopant_percent": 4.3, "split_in_the_majority_spin_between": [{"shift_eV": -0.079, "weight_percent": 86}, {"shift_eV": 0.605, "weight_percent": 12}], "minority_spin_over_majority_eV": 0.092}, "gap_between_the_cell's_filled_and_empty_bands_at_the_k_points_run_eV": 0.592, "next_valleys": [{"band": "conduction", "at": "0.25 of the way from K to H", "from_the_edge_when_undoped_eV": 0.179, "change_eV": null}, {"band": "valence", "at": "K", "from_the_edge_when_undoped_eV": 0.322, "change_eV": -0.031}], "impurity_bands_in_the_gap": [{"spin": "majority", "mean_eV": 0.86, "range_eV": [0.64, 0.95], "filled_percent": 0, "on_the_dopant_percent": 26, "on_its_neighbours_percent": 12, "can_hold_electrons": 3}], "dopant's_own_levels": [{"shell": "d", "lies": "in the gap", "spin": "majority", "mean_eV": 0.91, "range_eV": [0.84, 0.95], "filled_percent": 0, "on_the_dopant_percent": 29}, {"shell": "d", "lies": "in the conduction band", "spin": "majority", "mean_eV": 1.66, "range_eV": [1.53, 1.72], "filled_percent": 0, "on_the_dopant_percent": 45}], "energies_looked_at_eV": [-1.1, 1.9]}, "TASK, a meta-GGA made for band gaps": {"k_mesh": "3×3×3, through Γ", "spin": "It was started with a moment, and the array's moments are all parallel. An edge's level is the two spins' mean.", "outcome": "It gives no free carriers.", "moment_bohr_magnetons": {"cell": 0.0, "in_the_dopant's_sphere": 2.22, "in_its_neighbours'": -0.62}, "undoped_gap_eV": 1.223, "gap_change_eV": 0.07, "conduction_edge": {"shift_eV": 0.035, "weight_kept_percent": 73, "on_the_dopant_percent": 0.2, "split_in_the_majority_spin_between": [{"shift_eV": -0.379, "weight_percent": 14}, {"shift_eV": 0.057, "weight_percent": 69}, {"shift_eV": 0.242, "weight_percent": 13}], "minority_spin_over_majority_eV": -0.078}, "valence_edge": {"shift_eV": -0.035, "weight_kept_percent": 86, "on_the_dopant_percent": 3.5, "split_in_the_majority_spin_between": [{"shift_eV": -0.083, "weight_percent": 86}, {"shift_eV": 0.7, "weight_percent": 12}], "minority_spin_over_majority_eV": 0.096}, "gap_between_the_cell's_filled_and_empty_bands_at_the_k_points_run_eV": 0.687, "next_valleys": [{"band": "conduction", "at": "0.25 of the way from K to H", "from_the_edge_when_undoped_eV": 0.033, "change_eV": -0.051}, {"band": "valence", "at": "K", "from_the_edge_when_undoped_eV": 0.329, "change_eV": -0.03}], "impurity_bands_in_the_gap": [{"spin": "majority", "mean_eV": 0.91, "range_eV": [0.74, 0.97], "filled_percent": 0, "on_the_dopant_percent": 21, "on_its_neighbours_percent": 13, "can_hold_electrons": 3}], "dopant's_own_levels": [{"shell": "d", "lies": "in the conduction band", "spin": "majority", "mean_eV": 1.53, "range_eV": [1.35, 1.64], "filled_percent": 0, "on_the_dopant_percent": 41}], "energies_looked_at_eV": [-1.0, 2.2], "notes": ["The cell's own gap is narrower than that between these edges, since other states lie between them."]}, "LAK, a meta-GGA made for gaps and bonding": {"k_mesh": "3×3×3, through Γ", "spin": "It was started with a moment, and the array's moments are all parallel. An edge's level is the two spins' mean.", "outcome": "It gives no free carriers.", "moment_bohr_magnetons": {"cell": 0.0, "in_the_dopant's_sphere": 1.84, "in_its_neighbours'": -0.46}, "undoped_gap_eV": 1.063, "conduction_edge": {"note": "It isn't well defined, since the dopant spreads its weight over levels that lie well apart.", "split_in_the_majority_spin_between": [{"shift_eV": -0.226, "weight_percent": 23}, {"shift_eV": 0.059, "weight_percent": 62}, {"shift_eV": 0.295, "weight_percent": 10}]}, "valence_edge": {"shift_eV": -0.045, "weight_kept_percent": 85, "on_the_dopant_percent": 3.5, "split_in_the_majority_spin_between": [{"shift_eV": -0.086, "weight_percent": 85}, {"shift_eV": 0.678, "weight_percent": 13}], "minority_spin_over_majority_eV": 0.081}, "gap_between_the_cell's_filled_and_empty_bands_at_the_k_points_run_eV": 0.683, "next_valleys": [{"band": "conduction", "at": "0.25 of the way from K to H", "from_the_edge_when_undoped_eV": 0.172, "change_eV": null}, {"band": "valence", "at": "K", "from_the_edge_when_undoped_eV": 0.313, "change_eV": -0.038}], "impurity_bands_in_the_gap": [{"spin": "majority", "mean_eV": 0.93, "range_eV": [0.72, 1.01], "filled_percent": 0, "on_the_dopant_percent": 23, "on_its_neighbours_percent": 12, "can_hold_electrons": 3}], "dopant's_own_levels": [{"shell": "d", "lies": "in the gap", "spin": "majority", "mean_eV": 0.99, "range_eV": [0.95, 1.01], "filled_percent": 0, "on_the_dopant_percent": 27}, {"shell": "d", "lies": "in the conduction band", "spin": "majority", "mean_eV": 1.76, "range_eV": [1.63, 1.82], "filled_percent": 0, "on_the_dopant_percent": 46}], "energies_looked_at_eV": [-1.2, 2.0]}, "no_result": {"HSE06": "It wasn't run in this cell."}, "agreement": "The methods agree on the number of free carriers."}, "run_times": ["PBEsol relaxation of a doped cell in VASP, 6 runs (72 atoms): 370 to 912 s each on 16 vCPUs (AMD EPYC, Intel Xeon).", "r²SCAN+rVV10 relaxation of a doped cell in VASP, 3 runs (72 atoms): 1,072 to 3,960 s each on 32 vCPUs (AMD EPYC).", "r²SCAN bands of the doped cell in VASP (72 atoms): 2,077 s on 32 vCPUs (AMD EPYC).", "r²SCAN bands of the undoped cell in VASP (72 atoms): 1,187 s on 32 vCPUs (Intel Xeon).", "TASK bands of the doped cell in VASP (72 atoms): 2,275 s on 32 vCPUs (Intel Xeon).", "TASK bands of the undoped cell in VASP (72 atoms): 847 s on 32 vCPUs (AMD EPYC).", "LAK bands of the doped cell in VASP (72 atoms): 1,871 s on 32 vCPUs (AMD EPYC).", "LAK bands of the undoped cell in VASP (72 atoms): 827 s on 32 vCPUs (Intel Xeon).", "r²SCAN+rVV10 stress of the doped cell in VASP (72 atoms): 8,109 s on 32 vCPUs (Intel Xeon).", "r²SCAN+rVV10 stress of the undoped cell in VASP (72 atoms): 1,005 s on 32 vCPUs (AMD EPYC)."]}